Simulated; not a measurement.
{"series": "Crystals of M(C12H24N3)3 (C12H24N3 is CC(C)N=C([N-]C(C)C)N1CCCCC1)", "what_changes": "the metal M, or the crystal's form", "about": "These values are gathered from the members' own records, and the series may have further members that aren't given here. A pair of members is compared in the methods that have both. The methods disagree on it if two put it in opposite orders, each by more than any stated margin, and it's otherwise too close to tell if one is within that margin. Signs are counted likewise. A percentage is null where the mean size is within the margin. Agreement between methods doesn't show that they're right.", "quantities": [{"quantity": "the static energy of sublimation, in kJ/mol", "methods_and_checks": ["Plane-wave PAW DFT in VASP 6.6.1, at 520 eV, without spin–orbit coupling. rev-vdW-DF2 relaxed the crystal, with its cell and in its starting symmetry unless a mode at Γ proved clearly unstable, and the free molecule. r²SCAN-D4, r²SCAN+rVV10 and, in all but the dearest crystals, PBE0-D4 are single points on those structures. The compound is taken to stay this crystal and to evaporate whole: melting, other crystal forms, the loss of a ligand and decomposition weren't calculated, so a value doesn't show that it can be sublimed. In a check against measurements, rev-vdW-DF2 met our marks for enthalpies and temperatures, but missed our mark for changes between like compounds. They're mostly halides, carbonyls, cyclopentadienyls and β-diketonates, with no amide or alkoxide. Some vibrations, single points and gases' shapes were redone after its first scores. On 69 measured crystals the enthalpy's mean error was 13% in rev-vdW-DF2, 13% in r²SCAN-D4, 19% in r²SCAN+rVV10 and 11% in PBE0-D4, with biases of +8%, +3%, +17% and +3%. Part of that is the measurements', as two of one compound differ by 13% on average, in the 39 that have several. In rev-vdW-DF2 the change between 92 like pairs was off by 14 kJ/mol (81% of its mean size), with the right sign in 40 of the 53 changes of 10 kJ/mol or more. On 29, the kelvins at which a measured pressure is reached were off by 8%, 12%, 8% and 12%, in that order of methods, and the pressures by a mean 1.0, 1.6, 1.0 and 1.7 powers of ten. For the 16 metal-organics, hypothetical packings included, log10 of the calculated pressure over the measured one averaged +1.2, +1.9, +0.1 and +2.4, and 9 M(acac)3's entropies of sublimation were 12 to 20% too high, which r²SCAN+rVV10's high enthalpies offset. Hypothetical packings were off by 24% in 25 enthalpies and 15% in 6 temperatures, in rev-vdW-DF2. The worst temperature, ZrBr4's, was off by -44%."], "members": [{"member": "Sc(C12H24N3)3 in P-1, hypothetical, packed as its analogue in COD 4131936", "rev-vdW-DF2": 178.4, "r²SCAN-D4": 151.7, "r²SCAN+rVV10": 183.7, "PBE0-D4": 141.4}, {"member": "Y(C12H24N3)3 in P-1, hypothetical, packed as its analogue in COD 4131936", "rev-vdW-DF2": 183.6, "r²SCAN-D4": 157.3, "r²SCAN+rVV10": 190.2, "PBE0-D4": 145.6}, {"member": "La(C12H24N3)3 in P-1, hypothetical, packed as its analogue in COD 4131936", "rev-vdW-DF2": 187.7, "r²SCAN-D4": 162.4, "r²SCAN+rVV10": 194.6, "PBE0-D4": 151.9}, {"member": "Ce(C12H24N3)3 in P-1, COD 4131936", "rev-vdW-DF2": 187.5, "r²SCAN-D4": 161.7, "r²SCAN+rVV10": 194.5, "PBE0-D4": 150.7}, {"member": "Gd(C12H24N3)3 in P-1, hypothetical, packed as its analogue in COD 4131936", "rev-vdW-DF2": 184.7, "r²SCAN-D4": 158.7, "r²SCAN+rVV10": 191.6, "PBE0-D4": 147.1}, {"member": "Lu(C12H24N3)3 in P-1, hypothetical, packed as its analogue in COD 4131936", "rev-vdW-DF2": 181.4, "r²SCAN-D4": 154.0, "r²SCAN+rVV10": 187.3, "PBE0-D4": 142.9}], "agreement": {"margin": 2.0, "all methods": {"on_each_member's_sign": {"agree": 6, "disagree": 0}, "on_each_pair's_order": {"agree": 12, "disagree": 0, "too_close_to_tell": 3}}, "r²SCAN-D4 against rev-vdW-DF2": {"on_each_member's_sign": {"agree": 6, "disagree": 0}, "on_each_pair's_order": {"agree": 13, "disagree": 0, "too_close_to_tell": 2}, "mean_difference": -26.2, "mean_absolute_difference_as_percent_of_the_mean_size": 14.3, "mean_absolute_difference_in_changes_between_members_as_percent_of_their_mean_size": 20.5}, "r²SCAN+rVV10 against rev-vdW-DF2": {"on_each_member's_sign": {"agree": 6, "disagree": 0}, "on_each_pair's_order": {"agree": 13, "disagree": 0, "too_close_to_tell": 2}, "mean_difference": 6.43, "mean_absolute_difference_as_percent_of_the_mean_size": 3.5, "mean_absolute_difference_in_changes_between_members_as_percent_of_their_mean_size": 17.9}, "PBE0-D4 against rev-vdW-DF2": {"on_each_member's_sign": {"agree": 6, "disagree": 0}, "on_each_pair's_order": {"agree": 12, "disagree": 0, "too_close_to_tell": 3}, "mean_difference": -37.3, "mean_absolute_difference_as_percent_of_the_mean_size": 20.3, "mean_absolute_difference_in_changes_between_members_as_percent_of_their_mean_size": 26.9}}}]}